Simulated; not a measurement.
{"formula": "K3NbO3S", "space_group": "P2_1/m", "property": "relaxed structure and formation energy", "method": {"name": "r²SCAN", "program": "dft", "known_error": "On oxides and halides in our tests, it missed measured formation enthalpies by 0.07 eV per atom and volumes by 1% on average. Its competing phases and elements may have used any of our builds. Put on one zero, their energies agreed within 0.13 meV per atom in nine of ten, but about one magnetic run in fifty ended in another state."}, "notes": ["A learned potential took the relaxation's first steps, and DFT finished it. No distortion of lower symmetry was looked for, except any that an order of spins or orbitals brings, so the crystal may be unstable against one.", "The hull is built from a list of measured and predicted phases of these elements, in the same method. Most of those were relaxed by a learned potential and then loosely by DFT, which in a few left the potential's cell as it was.", "In our tests the cohesive energies of 22 transition metals missed by 0.4 eV per atom on average, and a compound carries its elements' errors in proportion.", "A label such as K1 counts that element's sites, in the structure's order.", "The formation energy is relative to bcc K, bcc Nb, O₂ molecules and orthorhombic S₈.", "Our list of phases has no other structure of this formula, so none was compared.", "In a wide-gap oxide of Ti, V, Nb, Ta, Mo or W, the gap in r²SCAN is typically 0 to 15% below the measured edge of absorption, by our tests."], "structure": {"cell": {"a": 6.815, "b": 6.115, "c": 8.883, "beta": 103.95}, "sites": [["K", "2e", 0.191, 0.25, 0.033], ["K", "2e", 0.2548, 0.25, 0.4955], ["K", "2e", 0.7322, 0.25, 0.2185], ["Nb", "2e", 0.7887, 0.25, 0.7096], ["O", "2e", 0.6748, 0.25, 0.5011], ["O", "4f", 0.0526, 0.5081, 0.2369], ["S", "2e", 0.5334, 0.25, 0.8483]], "relaxed_in": "r²SCAN", "before_relaxation": {"source": "a calculated one from the Open Quantum Materials Database", "space_group": "P2_1/m", "cell": {"a": 6.674, "b": 6.069, "c": 8.868, "beta": 103.16}, "sites": [["K", "2e", 0.1855, 0.25, 0.0349], ["K", "2e", 0.2441, 0.25, 0.5049], ["K", "2e", 0.7177, 0.25, 0.2159], ["Nb", "2e", 0.7892, 0.25, 0.7076], ["O", "2e", 0.6696, 0.25, 0.4973], ["O", "4f", 0.044, 0.5048, 0.2409], ["S", "2e", 0.5349, 0.25, 0.8535]]}}, "values": {"formation_energy_eV_per_atom": -2.19, "energy_above_hull_meV_per_atom": 20, "cohesive_energy_eV_per_atom": 4.75, "band_gap_eV": 4.02, "gap_is_direct": false, "least_direct_gap_eV": 4.07, "density_g_per_cm3": 2.68, "volume_Å3_per_atom": 22.45, "magnetic_order": "none", "dimensions_of_bonding": 3, "is_polar": false, "nearest_neighbours_Å": {"Nb–O": 1.83, "Nb–S": 2.36, "K–O": 2.63}, "neighbours": {"K1": "4 O (2 at 2.74 and 2 at 2.96 Å), 3 S (1 at 3.16 and 2 at 3.61 Å) and 1 Nb at 3.46 Å", "K2": "5 O (3 at 2.85 and 2 at 3.09 Å) and 1 S at 3.25 Å", "K3": "3 O (1 at 2.63 and 2 at 2.67 Å) and 3 S (1 at 3.24 and 2 at 3.53 Å)", "Nb": "3 O at 1.83 Å and 1 S at 2.36 Å [NbO₃S tetrahedron]", "O1 and O2": "1 Nb at 1.83 Å and 4 K at 2.63 to 3.09 Å", "S": "1 Nb at 2.36 Å and 7 K at 3.16 to 3.61 Å"}, "shortest_distances_of_other_pairs_Å": {"K–K": 3.66}, "lowest_mixture_of_other_formulas": [{"formula": "KNbO3", "space_group": "R3m", "share_of_atoms": 0.625, "formation_energy_eV_per_atom": -2.777, "structure_is_from": "the Materials Project"}, {"formula": "K2S", "space_group": "Fm-3m", "share_of_atoms": 0.375, "formation_energy_eV_per_atom": -1.264, "structure_is_from": "the Materials Project"}], "energy_above_that_mixture_meV_per_atom": 20}, "notes_on_the_results": {"notes": ["The relaxed crystal is itself among the listed phases, one from OQMD.", "No moments survive from a start with parallel spins.", "The band gap is indirect, from the zone-boundary point k = (0.5, 0, 0) to Γ. The least direct gap lies at Γ. Here k is in the reciprocal axes of the conventional cell."]}, "run_times": {"relaxation_and_ground_state": ["The learned potential PET-MAD, first guess at the structure, which DFT may not use (16 atoms): 17 s on 4 vCPUs (AMD EPYC).", "r²SCAN single point (16 atoms, 30 k-points, spin-polarised): 33 s on 4 vCPUs (Intel Xeon).", "r²SCAN single point (16 atoms, 120 k-points): 8 s on 16 vCPUs (AMD EPYC).", "r²SCAN relaxation (16 atoms, 30 k-points, 5 steps): 8 s on 16 vCPUs (AMD EPYC).", "r²SCAN single point with band energies (16 atoms, 30 k-points, bands at 76 k-points): 12 s on 16 vCPUs (AMD EPYC).", "r²SCAN single point with band energies (16 atoms, 30 k-points, bands at 21 k-points): 25 s on 4 vCPUs (Intel Xeon).", "Together these used 12 vCPU-minutes."]}}